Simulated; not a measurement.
{"formula": "Y2ZnIn", "space_group": "Fm-3m", "property": "orbital make-up of the electronic states", "method": {"name": "r²SCAN, with Löwdin's projections of the states", "program": "our DFT code", "known_error": "In our tests on 61 crystals, our DFT code and VASP agreed within 0.05 eV on a centre and 1 point on a share nine times in ten, but another choice of orbitals often changes a share by 10 to 60% of itself, and typically moves a centre by 0.1 eV, or by 0.3 for an early metal's d and 0.7 for a metal's p."}, "notes": ["Our DFT code projects the states on free atoms' orbitals, made orthogonal by Löwdin's method, and our own script averages over energy, so counts and shares are approximate.", "A shell's centre is the mean energy of the middle 80% of its filled states, over all its element's atoms, and its marks are the means around their 10% and 90% points. Its count includes its share of the bonds, so a formally empty shell has one too.", "In our tests against measurement (in arXiv:1505.05245 and arXiv:2007.11150), r²SCAN put the d states of Zn and Cd 1.6 to 3.2 eV too high.", "Energies are from the Fermi level, and states are counted down to −17 eV. A shell may have gaps between its marks, so its centre is a mean and needn't be a level. Weight in a distant band can pull a mark far out, and the centre too.", "Densities of states are of both spins, and are converged to about 5%, except beside narrow peaks and in dips. Those at the Fermi level are averaged over about 0.1 eV, so beside a steep edge they take in its tail.", "The rest of the states lies in shells that aren't named, such as most elements' outer s, or in no orbital, as between the atoms. Most metals' empty p shells aren't projected on, so their neighbours' counts and shares take in part of that weight.", "The d shell of Y is wide enough to take in part of the neighbours' states, so its weight in the filled states and at the Fermi level can be too high.", "These states are calculated without spin–orbit coupling, which would split In 5p."], "structure": {"cell": {"a": 7.341}, "sites": [["Y", "8c", 0.25, 0.25, 0.25], ["Zn", "4a", 0, 0, 0], ["In", "4b", 0.5, 0.5, 0.5]], "relaxed_in": "r²SCAN", "starting_structure": "a calculated one from the Materials Project"}, "values": {"filled_shells": {"Y 4d": {"electrons_per_atom": 2.2, "centre_eV": -1.82, "lower_mark_eV": -5.1, "upper_mark_eV": -0.2}, "Zn 3d": {"electrons_per_atom": 10.0, "centre_eV": -7.25, "lower_mark_eV": -7.3, "upper_mark_eV": -7.2}, "In 5s": {"electrons_per_atom": 1.2, "centre_eV": -5.9, "lower_mark_eV": -7.2, "upper_mark_eV": -3.8}, "In 5p": {"electrons_per_atom": 2.7, "centre_eV": -1.93, "lower_mark_eV": -4.5, "upper_mark_eV": -0.8}}, "states_at_the_fermi_level_per_eV_per_atom": 0.68, "mean_states_per_eV_per_atom_in_ranges_from_the_fermi_level": {"−1.5 to 0 eV": 0.6, "−0.3 to 0 eV": 0.71, "0 to 0.3 eV": 0.59, "0 to 1.5 eV": 0.81}, "shares_at_the_fermi_level_percent": {"Y 4d": 84, "In 5p": 3, "In 5s": 1, "the rest": 12}, "states_at_the_fermi_level_per_eV_per_atom_of_its_element": {"Y 4d": 1.14, "Zn 3d": 0.013, "In 5s": 0.029, "In 5p": 0.08}}, "ground_state": {"method": "r²SCAN", "program": "our DFT code", "energy_above_hull_meV_per_atom": 38, "magnetic_order": "none"}, "notes_on_the_results": {"notes": ["Within 1.5 eV of the Fermi level the density of states, per eV and atom and averaged over about 0.1 eV, is highest (1.60) at +1.20 eV. Within 1.5 eV of the Fermi level it is lowest (0.28) at +0.60 eV.", "The remaining notes are on the crystal's structure and ground state.", "Another structure of this formula, one from OQMD in space group P4/mmm, lies 13 meV per atom below the crystal."]}, "run_times": {"this_property": ["Our DFT code, r²SCAN single point with density of states (4 atoms, 9×9×9 k-mesh, 16×16×16 k-mesh for the density of states): 13 s on 4 vCPUs (AMD EPYC)."]}}